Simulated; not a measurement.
{"formula": "CoZnSn", "space_group": "P2_1/m", "property": "electric field gradients and quadrupole couplings", "method": {"name": "r²SCAN", "program": "dft", "known_error": "In our tests on 74 crystals, none a known magnet or with a U, 83 quadrupole couplings lay typically 10% from the measured ones, but small ones can be far off, and in four salts with nearly degenerate d orbitals Fe's Mössbauer splittings were mostly 1.6 to 3 times too large."}, "notes": ["The gradients are for atoms at rest. Vzz is the tensor's principal value of largest size. A coupling is the size of eQVzz/h, for the isotope's tabulated quadrupole moment Q (Stone, IAEA, INDC(NDS)-0833, 2021).", "Spin–orbit coupling is left out, which can move the gradients at and beside Sn. In our tests it moved some heavy elements' by next to nothing, and Bi's in Bi₂Se₃ by over half.", "The gradients are those of the magnetic state, whose order, uneven filling of the orbitals or slight distortion can give a site a gradient or an asymmetry that the structure's symmetry forbids. Where it makes a site's atoms differ, the largest is given. An NQR line leaves out the hyperfine field of that order, which would split it.", "The remaining notes are on the crystal's structure and ground state.", "r²SCAN puts the magnetic metals Cr, Fe and Co too low in energy beside many of their compounds, so one that has been made can seem unstable, most of all where that element is among its competing phases. r²SCAN puts grey tin, the reference for Sn, about 0.1 eV per atom too far below white tin, the metal (against the real difference in Mehl et al., arXiv:2010.07168). So a metal's formation energy can be about 0.1 eV too high for each Sn atom, as our fit to measured intermetallics also finds, with a wide scatter. That changes its energy above the hull only where elemental Sn is a competing phase.", "r²SCAN can give a metal moments that are too large, or that the real one lacks, and can choose the wrong order."], "caution": "Some of these results are doubtful; see the notes after them.", "values": {"sites": {"Co": {"Vzz_1e21_V_per_m2": 3.3, "asymmetry": 0.99, "isotope": "59Co", "quadrupole_coupling_size_MHz": 33.5, "highest_NQR_line_MHz": 6.41}, "Zn": {"Vzz_1e21_V_per_m2": 5.93, "asymmetry": 0.9, "isotope": "67Zn", "quadrupole_coupling_size_MHz": 17.5, "highest_NQR_line_MHz": 4.7}, "Sn": {"Vzz_1e21_V_per_m2": -19.2, "asymmetry": 0.28}}}, "structure": {"cell": {"a": 5.114, "b": 3.957, "c": 5.122, "beta": 105.48}, "sites": [["Co", "2e", 0.1062, 0.25, 0.4048], ["Zn", "2e", 0.0952, 0.25, 0.8984], ["Sn", "2e", 0.5853, 0.25, 0.3064]], "relaxed_in": "r²SCAN", "starting_structure": "a calculated one from the Alexandria database"}, "ground_state": {"method": "r²SCAN", "program": "dft", "energy_above_hull_meV_per_atom": 93, "magnetic_order": "ferromagnetic", "kind_of_order_is_decided_in_this_method": false}, "notes_on_the_results": {"notes": ["By Löwdin's projections, Co's d orbitals hold 7.98 electrons, and dxy + dx²−y² − (dxz + dyz)/2 − dz² is +0.14, with z along the axis of Vzz. These counts move charge from anions to cations, so they compare only between sites with like neighbours, and to about 0.03 electron. A positive imbalance makes Vzz more positive, but uneven p orbitals, which aren't counted, often outweigh it.", "At Zn and Sn, a coarser mesh of k-points may change the gradient by up to a quarter, or by 0.04 × 10²¹ V/m² where it is small.", "Where the asymmetry is near 1, Vzz's sign and axis say little.", "The remaining notes are on the crystal's structure and ground state.", "The magnetic order is undecided, since the lowest states are too close to rank with confidence."]}, "run_times": {"this_property": ["r²SCAN single point with electric field gradients, 2 runs (6 atoms, spin-polarised): 1.8 min (1,872 k-points) and 3.0 min (3,872 k-points) on 16 vCPUs.", "r²SCAN single point (6 atoms, 840 k-points, spin-polarised): 48 s on 16 vCPUs (Intel Xeon).", "Together these used 89 vCPU-minutes."]}}